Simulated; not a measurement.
{"formula": "Ba2Cu2RhF12", "space_group": "P-1", "property": "Bader charges", "method": {"name": "r²SCAN+U (U = 3 eV on Cu), with Bader's analysis of the density", "program": "our DFT code", "known_error": "In our tests on over 100 crystals, our DFT code's and VASP's mean charges of an element differed by 0.01 e in the median, and by about 0.3 e at most, in perchlorates, where our DFT code's match a calculation with all the electrons."}, "notes": ["Sites are numbered by element in the order of the structure's list, and are given only where an element's atoms differ by 0.05 e or more.", "A Bader charge is not an oxidation state: in a salt it's usually smaller, and in an alloy it also counts how the atoms share the space.", "Our own script averages the atoms' charges, and gives any maximum of the density on a bond between two like atoms of a non-metal or metalloid to those atoms.", "The remaining notes are on the crystal's structure and ground state.", "r²SCAN+U can choose the wrong magnetic order, or give one to a crystal that really has none.", "Where Cu is beyond divalent, the gap and the moments can be false: r²SCAN with a U gave both to LaCuO₃, whose films are paramagnetic metals (Wang et al., arXiv:2504.07369, 2025)."], "caution": "The crystal's structure or ground state is in some doubt; see the notes after the results.", "structure": {"cell": {"a": 5.36, "b": 7.012, "c": 7.312, "alpha": 65.37, "beta": 70.04, "gamma": 72.52}, "sites": [["Ba", "2i", 0.2185, 0.2927, 0.2838], ["Cu", "2i", 0.4496, 0.714, 0.3343], ["Rh", "1a", 0, 0, 0], ["F", "2i", 0.0315, 0.7224, 1.0005], ["F", "2i", 0.0947, 0.8905, 0.2666], ["F", "2i", 0.232, 0.4551, 0.5607], ["F", "2i", 0.3347, 0.8441, 0.535], ["F", "2i", 0.3707, 1.0009, 0.8585], ["F", "2i", 0.474, 0.4071, 0.8662]], "relaxed_in": "r²SCAN+U (U = 3 eV on Cu)", "starting_structure": "a guess, made by putting other elements into another crystal's structure, and relaxing or resizing it with learned potentials"}, "values": {"mean_charges_e": {"Ba": 1.78, "Cu": 1.44, "Rh": 2.0, "F": -0.7}, "charges_of_unlike_sites_e": {"F1": -0.61, "F2": -0.66, "F3": -0.78, "F4": -0.77, "F5": -0.63, "F6": -0.76}, "mean_basin_volumes_Å3": {"Ba": 23.5, "Cu": 8.6, "Rh": 10.4, "F": 13.0}}, "ground_state": {"method": "r²SCAN+U", "program": "our DFT code", "energy_above_hull_meV_per_atom": 6, "magnetic_order": "antiferromagnetic", "kind_of_order_is_decided_in_this_method": false}, "notes_on_the_results": {"notes": ["The remaining notes are on the crystal's structure and ground state.", "The magnetic order is undecided, since the lowest states are too close to rank with confidence.", "The crystal has moments on Rh, which has no U, and in our tests on such compounds the gap in r²SCAN+U was typically a third of HSE06's.", "The ground state leaves out spin–orbit coupling, which is strong on Rh, and can change or remove the moments, and with them the order and any gap."]}, "run_times": {"this_property": ["Our DFT code, r²SCAN+U single point with Bader charges (34 atoms, 96 k-points, spin-polarised): 95 s on 16 vCPUs (AMD EPYC)."]}}